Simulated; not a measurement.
{"formula": "Sc3P2", "space_group": "Pnma", "property": "plasma frequency and Fermi velocity", "method": {"name": "r²SCAN", "program": "The DFT code and BoltzTraP2 26.3.1", "known_error": "In our tests on 28 metals, its plasma frequencies missed the measured ones by 13% in the median and were mostly too high, most of all in the magnets Fe and FeSn, at 1.7 and 2.6 times the measured."}, "notes": ["BoltzTraP2 interpolated the bands from 270 irreducible k-points. The sums over the Fermi surface are at 300 K, without spin–orbit coupling. The plasma frequency is Drude's, unscreened. All electrons are taken to have one mean free path λ, which isn't calculated. Correlations that make electrons heavier are left out."], "structure": {"cell": {"a": 6.948, "b": 3.773, "c": 14.422}, "sites": [["Sc", "4c", 0.0082, 0.25, 0.1033], ["Sc", "4c", 0.1625, 0.25, 0.723], ["Sc", "4c", 0.3645, 0.25, 0.9316], ["P", "4c", 0.1273, 0.25, 0.2941], ["P", "4c", 0.2557, 0.25, 0.5421]], "relaxed_in": "r²SCAN", "starting_structure": "a calculated one from the Materials Project"}, "values": {"plasma_frequency_eV": 1.94, "rms_fermi_velocity_1e5_m_per_s": 2.32, "resistivity_times_mean_free_path_1e-16_ohm_m2": 31.6, "lowest_plasma_frequency_eV": 1.37, "highest_plasma_frequency_eV": 2.73, "resistivity_times_mean_free_path_along_best_axis_1e-16_ohm_m2": 16.6, "resistivity_times_mean_free_path_along_worst_axis_1e-16_ohm_m2": 63.1}, "ground_state": {"method": "r²SCAN", "program": "dft", "energy_above_hull_meV_per_atom": 0, "magnetic_order": "none"}, "notes_on_the_results": {"notes": ["The plasma frequency is 2.73 eV along b, 1.41 along a and 1.37 along c, with a root mean square of 1.94.", "The resistivity times λ is 16.6 × 10⁻¹⁶ Ω m² along b, 53.6 along a and 63.1 along c, with a harmonic mean of 31.6."]}, "run_times": {"this_property": ["r²SCAN single point with band energies, 5 runs (20 atoms, 112 k-points): from 17 s (bands at 112 k-points) to 33 s (bands at 320 k-points) on 16 vCPUs (AMD EPYC), summing to 2.1 min.", "BoltzTraP2, band interpolation and Boltzmann transport, 3 runs (20 atoms, 12 bands): from 2 s (50 irreducible k-points) to 3 s (270 irreducible k-points) on 4 vCPUs (AMD EPYC), summing to 8 s.", "Together these used 35 vCPU-minutes."]}}